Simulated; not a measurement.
{"formula": "CuInS2", "space_group": "I-42d", "property": "relaxed structure and formation energy", "method": {"name": "r²SCAN", "program": "dft", "known_error": "On compounds other than oxides and halides in our tests, it missed measured formation enthalpies by 0.06 eV per atom and volumes by 1.6% on average. Its competing phases and elements may have used one too. Put on one zero, their energies agreed within 0.13 meV per atom in nine of ten, but about one magnetic run in fifty ended in another state."}, "notes": ["A learned potential took the relaxation's first steps, and DFT finished it. No distortion of lower symmetry was looked for, except any that an order of spins or orbitals brings, so the crystal may be unstable against one.", "The hull is built from a list of measured and predicted phases of these elements, in the same method. Most of those were relaxed by a learned potential and then loosely by DFT, which in a few left the potential's cell as it was.", "In our tests the cohesive energies of 22 transition metals missed by 0.4 eV per atom on average, and a compound carries its elements' errors in proportion.", "The formation energy is relative to fcc Cu, tetragonal In and orthorhombic S₈.", "r²SCAN puts Cu's and Ag's filled d levels too high, so such a compound's gap is typically 0.6 to 1.1 eV too narrow, and can close."], "caution": "Some of these results are doubtful; see the notes after them.", "structure": {"cell": {"a": 5.522, "c": 11.131}, "sites": [["Cu", "4a", 0, 0, 0], ["In", "4b", 0, 0, 0.5], ["S", "8d", 0.2217, 0.25, 0.125]], "relaxed_in": "r²SCAN", "before_relaxation": {"source": "a measured one from the Crystallography Open Database", "space_group": "I-42d", "cell": {"a": 5.523, "c": 11.12}, "sites": [["Cu", "4a", 0, 0, 0], ["In", "4b", 0, 0, 0.5], ["S", "8d", 0.214, 0.25, 0.125]]}}, "values": {"formation_energy_eV_per_atom": -0.64, "energy_above_hull_meV_per_atom": 0, "cohesive_energy_eV_per_atom": 3.69, "band_gap_eV": 0.36, "gap_is_direct": true, "least_direct_gap_eV": 0.36, "density_g_per_cm3": 4.75, "volume_Å3_per_atom": 21.21, "magnetic_order": "none", "dimensions_of_bonding": 3, "is_polar": false, "nearest_neighbours_Å": {"Cu–S": 2.31, "In–S": 2.49}, "neighbours": {"Cu": "4 S at 2.31 Å [CuS₄ tetrahedron]", "In": "4 S at 2.49 Å [InS₄ tetrahedron]", "S": "2 Cu at 2.31 Å and 2 In at 2.49 Å"}, "shortest_distances_of_other_pairs_Å": {"Cu–In": 3.9, "Cu–Cu": 3.92, "In–In": 3.92}, "lowest_mixture_of_other_formulas": [{"formula": "CuIn5S8", "space_group": "F-43m", "share_of_atoms": 0.5, "formation_energy_eV_per_atom": -0.738, "structure_is_from": "the Materials Project"}, {"formula": "Cu2InS3", "space_group": "Fdd2", "share_of_atoms": 0.429, "formation_energy_eV_per_atom": -0.535, "structure_is_from": "Alexandria"}, {"formula": "Cu", "share_of_atoms": 0.071}], "energy_above_that_mixture_meV_per_atom": -42}, "measured": ["Measured at an unlisted temperature: a = 5.523 Å and c = 11.120 Å (Brandt et al., Solid State Communications, 1973; COD 9009929). The relaxed volume is 0.1% larger. In the measured cell, the relaxed fractional coordinates put every atom within 0.05 Å of its measured place.", "The measured enthalpy of formation is −0.574 ± 0.034 eV per atom, from 902 to 1,110 K, by Knudsen-cell mass spectrometry, taken here to be of the form with space group I-42d (Wiedemeier and Santandrea, Zeitschrift für Anorganische und Allgemeine Chemie, 1983). A value from equilibria is for the temperatures at which they were measured, unless it has been carried over to 298 K.", "The measured band gap is 1.55 eV, at 4.2 K, from free excitons' photoluminescence, on a single crystal, taken here to be of the form with space group I-42d (Mudryi et al., Journal of Luminescence, 2017).", "The measured binding energy of the exciton is 0.0197 eV, at 4.2 K, by photoluminescence, on a single crystal (Mudryi et al., Journal of Luminescence, 2017).", "The measured electron mass is 0.16 mₑ (quoted by Mudryi et al., Journal of Luminescence, 2017).", "The measured bulk modulus is 75 GPa, at room temperature (quoted by Elalfy et al., Materials, 2019).", "The measured Debye temperature is 273 K, from the low-temperature heat capacity (Bachmann et al., Journal of Electronic Materials, 1977).", "The measured highest infrared-active phonon that isn't an LO mode is 328 cm⁻¹, by infrared spectroscopy (quoted by Syrbu et al., Fizika i Tekhnika Poluprovodnikov, 1997).", "A measured enthalpy of formation is usually for about 298 K, and from the elements in their standard states. It includes zero-point motion and the heat that the compound and its elements take up from 0 K, which a calculated formation energy leaves out.", "A measured gap includes the effects of vibrations and of spin–orbit coupling, which usually narrow it, and an optical one is lower again by the exciton's binding. Where the gap is indirect, a value that isn't said to be direct or indirect may be the lowest direct gap.", "Measured: band gap 1.5 eV (tetragonal, direct).", "Measured: band gap 1.43 eV (chalcopyrite).", "Measured: band gap 1.53 eV (chalcopyrite, 300 K).", "Measured: band gap 1.5 eV (chalcopyrite).", "Measured: band gap 1.53 eV (chalcopyrite).", "Measured: density 4.75 g/cm³ (chalcopyrite).", "Measured: density 4.74 g/cm³ (chalcopyrite, 298 K).", "Measured: formation enthalpy -221.7 kJ/mol.", "Measured: formation enthalpy -222 kJ/mol (give or take 0.034, from 902 to 1,110 K, by Knudsen-cell mass spectrometry).", "Measured: volume 21.22 Å³/atom (diffraction).", "Measured: volume 21.04 Å³/atom (diffraction)."], "notes_on_the_results": {"notes": ["With a gap as narrow as this crystal's, r²SCAN can put the wrong valley lowest, as it does in Ge.", "Through its 4 S, Cu shares corners with 4 Cu (Cu–S–Cu 116°) and 8 In. Through its 4 S, In shares corners with 8 Cu and 4 In (In–S–In 104°).", "Another structure of this formula, one built by analogy with a form of AgInS₂, in space group Pna2_1, lies 5 meV per atom above the crystal, which counts as a tie, and has nearly the same volume.", "The relaxed crystal is itself among the listed phases, one from the Materials Project, and the Materials Project or the COD lists a sample in its space group.", "No moments survive from a start with parallel spins.", "The band gap is direct, at Γ."]}, "run_times": {"relaxation_and_ground_state": ["r²SCAN single point, 5 runs (8 atoms): from 5 s (75 k-points, light settings) to 11 s (256 k-points) on 4 vCPUs (AMD EPYC), summing to 42 s.", "r²SCAN relaxation (8 atoms, 147 k-points, 5 steps): 15 s on 4 vCPUs (AMD EPYC).", "r²SCAN single point with band energies, 2 runs (8 atoms, 147 k-points): 6 s (bands at 3 k-points) and 14 s (bands at 90 k-points) on 4 vCPUs (AMD EPYC).", "Together these used 5.1 vCPU-minutes."]}}